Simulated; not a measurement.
{"formula": "Ba2TiO3F", "space_group": "P4/nmm", "property": "a calculation that gave no result", "of": {"calculation": "magnetocrystalline anisotropy", "settings": {"functional": "r2SCAN", "self-consistent": false}}, "method": {"name": "magnetocrystalline anisotropy, for the crystal as relaxed in r²SCAN+U (U = 1.4 eV on Ti)", "program": "dft"}, "notes": ["The remaining notes are on the crystal's structure and ground state.", "r²SCAN+U can choose the wrong magnetic order, or give one to a crystal that really has none.", "A U can give moments to a compound with one d electron that really has none, as it does the metal SrVO₃, and VO₂, whose ions really pair."], "caution": "The crystal's structure or ground state is in some doubt; see the notes after the results.", "structure": {"origin_choice": 2, "cell": {"a": 4.056, "c": 13.766}, "sites": [["Ba", "2c", 0.25, 0.25, 0.1017], ["Ba", "2c", 0.25, 0.25, 0.3787], ["Ti", "2c", 0.25, 0.25, 0.7638], ["O", "2c", 0.25, 0.25, 0.9083], ["O", "4f", 0.75, 0.25, 0.2544], ["F", "2c", 0.25, 0.25, 0.5798]], "relaxed_in": "r²SCAN+U (U = 1.4 eV on Ti)", "starting_structure": "a calculated one from the Open Quantum Materials Database"}, "ground_state": {"method": "r²SCAN+U", "program": "dft", "energy_above_hull_meV_per_atom": 38, "magnetic_order": "antiferromagnetic", "kind_of_order_is_decided_in_this_method": false}, "notes_on_the_results": {"notes": ["The anisotropy is not settled, since in r²SCAN the spins don't keep the calculated order.", "The remaining notes are on the crystal's structure and ground state.", "The lowest calculated mixture of competing phases rests on the fitted energy of Ti, with which that metal's compounds are usually off by 0.1 eV for each of its atoms, and seldom by over 0.3. Alloys and other metal-rich compounds of Ti are left out in r²SCAN+U, and one of them might lower the mixture.", "The magnetic order is undecided, since the lowest states are too close to rank with confidence.", "The gap depends on the order: in r²SCAN+U and on the same k-points, another state, with a net moment of 1.0 μB per formula unit, has a gap that is 0.63 eV narrower."]}, "run_times": {"this_calculation": ["r²SCAN single point with force-theorem magnetic anisotropy, stopped by an error (28 atoms, 36 k-points, spin-polarised): 3.0 min on 16 vCPUs (AMD EPYC).", "r²SCAN single point, 2 runs (28 atoms, spin-polarised): 2.3 min (36 k-points) and 5.4 min (147 k-points) on 16 vCPUs (AMD EPYC).", "Together these used 2.8 vCPU-hours."]}}